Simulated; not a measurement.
{"formula": "Pt3AlO8", "space_group": "R-3m", "property": "one free layer's structure and bands, and the energy to peel it off the crystal", "method": {"name": "r²SCAN+rVV10", "program": "dft", "known_error": "Layers with moments or a Hubbard U are all but untested against measurement, and in our tests of r²SCAN+rVV10 on others its exfoliation energies lay within the wide scatter of measurements for three crystals and 35% under the one measurement for a fourth, and of gapless layers only graphene has been compared, whose work function it put 0.3 eV too low."}, "notes": ["The layer's values leave out spin–orbit coupling.", "The free layer keeps the order of spins that it has within the crystal, and no other was tried.", "Without a Hubbard U, r²SCAN can turn an insulating oxide or halide with moments into a metal, so the real layer may have a gap.", "The shortest contact between the crystal's layers is O–O.", "The layer was relaxed with about 14 Å of vacuum between its images, keeping its symmetry, and wasn't tested for distortions or unstable vibrations. Its cell is converged to about 0.3% by its stress, with any steps made between relaxations in fixed cells.", "The space group and the ground state are the bulk crystal's, as are the sizes of the errors in the later notes, though their warnings about the method hold for the layer too.", "The remaining notes are on the crystal's structure and ground state.", "Without a U, r²SCAN+rVV10 can turn an insulating oxide or halide with moments into a metal.", "r²SCAN+rVV10 can give a metal moments that are too large, or that the real one lacks, and can choose the wrong order."], "caution": "Some of these results are doubtful; see the notes after them.", "structure": {"free_layer": {"layer_group_in_its_standard_setting": "p-3m1", "cell": {"a": 6.06, "b": 6.06, "gamma": 120.0}, "columns": ["element", "x", "y", "height_Å", "moment_within_its_sphere_μB"], "atoms": [["Pt", 0.0, 0.5, 0.0, 0.13], ["Pt", 0.5, 0.0, 0.0, 0.13], ["Pt", 0.5, 0.5, 0.0, 0.13], ["Al", 0.0, 0.0, 0.0, 0.01], ["O", 0.6667, 0.3333, -0.974, 0.03], ["O", 0.1619, 0.3238, -0.936, 0.06], ["O", 0.1619, 0.8381, -0.936, 0.06], ["O", 0.6762, 0.8381, -0.936, 0.06], ["O", 0.3238, 0.1619, 0.936, 0.06], ["O", 0.8381, 0.1619, 0.936, 0.06], ["O", 0.8381, 0.6762, 0.936, 0.06], ["O", 0.3333, 0.6667, 0.974, 0.03]], "relaxed_in": "r²SCAN+rVV10"}, "bulk_crystal": {"cell": {"a": 6.08, "c": 12.816}, "sites": [["Pt", "9d", 0.5, 0, 0.5], ["Al", "3b", 0, 0, 0.5], ["O", "6c", 0, 0, 0.242], ["O", "18h", 0.1619, 0.8381, 0.5723]], "relaxed_in": "r²SCAN+rVV10", "starting_structure": "a calculated one from the Alexandria database"}}, "values": {"exfoliation_energy_meV_per_Å2": 25.4, "exfoliation_energy_meV_per_atom": 68, "exfoliation_energy_from_a_better_stacking_meV_per_Å2": 26.8, "layer_band_gap_eV": 0.0, "layer_states_at_fermi_level_per_eV_per_atom": 0.21, "layer_gap_of_one_spin_eV": 2.74, "layer_work_function_eV": 7.76, "layer_magnetic_order": "ferromagnetic", "layer_net_moment_μB_per_formula_unit": 1.0, "layer_thickness_between_outermost_nuclei_Å": 1.95, "layer_strain_when_freed_percent": -0.3, "layer_spacing_in_the_crystal_Å": 4.27, "shortest_contact_between_layers_Å": 2.93}, "ground_state": {"method": "r²SCAN+rVV10", "program": "dft", "energy_above_hull_meV_per_atom": 162, "magnetic_order": "ferromagnetic", "kind_of_order_is_decided_in_this_method": false}, "notes_on_the_results": {"notes": ["By an estimate from runs of rigid layers, the crystal would gain 1.4 meV/Å² by sliding its layers to another stacking.", "The layer is a half-metal, whose Fermi level lies in the gap of one spin.", "The remaining notes are on the crystal's structure and ground state.", "The magnetic order is undecided, since a rougher run with opposed spins, which are slight within the atomic spheres, ended near or below parallel spins and wasn't followed up.", "The ground state's Fermi level lies about 0.2 eV below a gap of about 2.0 eV, with 1 hole between them for every 12 atoms.", "Spin–orbit coupling takes the ground state's density of states at the Fermi level from 0.32 to 0.41 per eV per atom."]}, "run_times": {"this_property": ["r²SCAN+rVV10 single point, 10 runs (12 atoms, spin-polarised): from 8 s (81 k-points, cell with vacuum) to 60 s (1,296 k-points) on 16 vCPUs (AMD EPYC), summing to 5.5 min.", "r²SCAN+rVV10 relaxation in a fixed cell, 3 runs (12 atoms, 81 k-points, spin-polarised, cell with vacuum): from 11 s (5 steps) to 12 s (4 steps) on 16 vCPUs (AMD EPYC), summing to 34 s.", "r²SCAN+rVV10 single point with band energies, 3 runs (12 atoms, 81 k-points, spin-polarised, cell with vacuum): from 10 s (bands at 15 k-points) to 36 s (bands at 99 k-points) on 16 vCPUs (AMD EPYC), summing to 63 s.", "Together these used 1.9 vCPU-hours."]}}